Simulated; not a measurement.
{"formula": "MgGeO3", "space_group": "Pbca", "property": "point defect", "of": {"defect": "Mg on Ge's site", "site": ["Ge", "8c", 0.1939, 0.0278, 0.8398]}, "method": {"name": "r²SCAN supercell at one k-point, searched from several starting structures in PBEsol, relaxed in VASP, given its energies by single points in our DFT code, corrected for its size, and set against HSE06's band edges", "program": "VASP 6.6.1 for the supercells' structures, with our DFT code for their energies, our DFT code for the band edges and the permittivity, and pydefect 0.10.1 for the correction", "known_error": "This sort of defect wasn't checked systematically, but donors' levels deeper than 0.1 eV were 0.4 eV from measured ones on average, and anion vacancies' 0.6 eV; formation energies were 0.5 eV off for Schottky and Frenkel pairs, nearly all in halides, and a like calculation of neutral oxygen vacancies was 0.8 eV off. All those tests but the oxygen vacancies' had VASP's energies for the supercells, and not our DFT code's. The cells weren't relaxed again in our DFT code, which would usually change the energies only slightly. A capture's relaxation and emission peak are more sensitive to that."}, "notes": ["The remaining notes are on the crystal's structure and ground state.", "A real form can lie above another if it is made at high pressure or temperature. DFT can also misrank two forms, as r²SCAN puts rutile above anatase, and hcp Co above bcc.", "The gap in r²SCAN is typically 20 to 30% too narrow, by our tests."], "caution": "Some of these results are doubtful; see the notes after them.", "structure": {"cell": {"a": 5.344, "b": 18.852, "c": 8.947}, "sites": [["Mg", "8c", 0.1506, 0.1233, 0.1569], ["Mg", "8c", 0.1583, 0.1222, 0.5115], ["Ge", "8c", 0.0406, 0.7293, 0.6547], ["Ge", "8c", 0.1939, 0.0278, 0.8398], ["O", "8c", 0.0195, 0.6791, 0.1596], ["O", "8c", 0.0335, 0.6871, 0.4853], ["O", "8c", 0.1283, 0.5557, 0.678], ["O", "8c", 0.1616, 0.1931, 0.7085], ["O", "8c", 0.1696, 0.5696, 0.988], ["O", "8c", 0.184, 0.5647, 0.3379]], "relaxed_in": "r²SCAN", "starting_structure": "a calculated one from the Materials Project"}, "values": {"host_band_gap_eV": 4.99, "stable_charges": null, "transition_levels": [{"charges": "+2/+1", "above_valence_band_eV": 0.54, "below_conduction_band_eV": 4.45}, {"charges": "+1/0", "above_valence_band_eV": null, "below_conduction_band_eV": null}, {"charges": "0/-1", "above_valence_band_eV": null, "below_conduction_band_eV": null}, {"charges": "-1/-2", "above_valence_band_eV": 2.81, "below_conduction_band_eV": 2.18}], "formation_energy_with_fermi_level_at_valence_band_top_eV": {"+2": 3.26, "+1": 3.81, "0": null, "-1": 5.94, "-2": 8.75}, "formation_energy_with_fermi_level_in_mid_gap_eV": 3.44, "growth_for_these_energies": {"favours_the_defect": "most", "chemical_potentials_from_elements_at_0_K_eV": {"Mg": -5.15, "Ge": -3.28}, "in_equilibrium_with": ["O₂ gas at 1000 K and 1 bar", "solid Mg₂GeO₄ from the Materials Project"]}, "opposite_growth": {"chemical_potentials_from_elements_at_0_K_eV": {"Mg": -3.54, "Ge": 0.0}, "in_equilibrium_with": ["elemental Ge", "solid GeO₂ from the Materials Project"], "adds_to_formation_energy_eV": 1.68}, "unpaired_electrons": {"+2": 0, "+1": 1, "0": 0, "-1": 1, "-2": 0}, "capture_of_a_carrier": {"charge_before": -2, "captures": "hole", "zero_phonon_line_eV": 2.81, "relaxation_energy_eV": null, "mean_phonon_energy_meV": null, "huang_rhys_factor": null, "classical_barrier_to_nonradiative_capture_eV": null, "emission_peak_if_radiative_eV": null, "emission_width_at_300_K_eV": null}}, "ground_state": {"method": "r²SCAN", "program": "our DFT code", "energy_above_hull_meV_per_atom": 6, "magnetic_order": "none"}, "notes_on_the_results": {"notes": ["Charges from +2 to −2 were calculated, in a supercell of 160 atoms whose images lie 10.4 Å apart. There, at one mean-value k-point, away from Γ, VASP relaxed 17 defect structures with PBEsol, and then, with r²SCAN, the best at each charge that the defect held. A relaxation stops, often at its first step in the second functional, once it is predicted to gain under 4 meV more in the first or 8 meV in the second, and that gain is counted. One that runs out of steps may have up to 50 meV left. The size correction (after Kumagai and Oba) uses a static permittivity of 7.6 to 8.0 by axis. Of two sites it is on the one that is lowest at a charge of −2, by 0.51 eV in PBEsol. Its other charges were started only there, and on another site its levels may differ.", "Aligned by the mean electrostatic potential, HSE06's valence-band top lies 0.84 eV below r²SCAN's, and its conduction-band bottom 0.31 eV above r²SCAN's, whose gap is 3.84 eV with the supercell's settings. Unless it is said below, a deep level stays put while those edges move, so its depth changes by that edge's shift.", "The formation energies and levels are from single points in our DFT code with r²SCAN, at the same k-point, on the structures that VASP relaxed: the perfect cell's and the defect's at charges of +2, +1, 0, −1 and −2. The elements' energies are our DFT code's too, as the chemical potentials are. The structures, the spins, the orbitals that decide which states count and the relaxation that follows a capture are VASP's. So are r²SCAN's own gap and band edges above, and the energy by which the perfect crystal traps a carrier, which therefore compares only roughly with the energies here.", "At a charge of −2, it has 4 O at 1.85 to 1.97 Å, where Ge had 4 O at 1.71 to 1.81 Å. At a charge of −1, with one unpaired electron and 81% of the atoms' spin on one O, it has 4 O at 1.87 to 1.94 Å, where Ge had 4 O at 1.71 to 1.81 Å. At a charge of +1, with one unpaired electron and 67% of the atoms' spin on one O, it has 5 O at 1.88 to 2.15 Å, where Ge had 4 O at 1.71 to 1.81 Å, and lies 1.4 Å off the site, and one O atom has moved 1.6 Å off its site, and two O have formed a bond of 1.39 Å. At a charge of +2, it has 5 O at 1.86 to 2.23 Å, where Ge had 4 O at 1.71 to 1.81 Å (of which 1 O is now 2.46 Å away), and lies 1.8 Å off the site, and one O atom has moved 2.0 Å off its site, and two O have formed a bond of 1.46 Å.", "At a charge of −2 the defect can capture a hole from the valence-band top, which frees 2.81 eV. The energy that the atoms then give to phonons is uncertain, since before they move the captured carrier may lie partly in a band, so it isn't given, and nor is what follows from it. Any error in HSE06's gap passes into these energies. The hole is taken from its band's edge, though by this method it first traps itself in this crystal, by 0.96 eV, which would lower the zero-phonon line by as much.", "The closed shell at a charge of 0 came out unstable beside a stable open one, from whose structure it wasn't started. So a lower form or spin of it may have been missed, and its energy and levels aren't settled.", "These numbers aren't settled, and are only for information. The charges that came out stable are +2, +1, −1 and −2. With the Fermi level at the valence-band top, the formation energy came out at 5.41 eV at a charge of 0. Counted from the valence-band top, the runs put the level (+1/−1) at 1.07 eV.", "O₂ is taken as no richer than at 1000 K and 1 bar, and all else is at 0 K. With the Fermi level less than 0.62 eV below the conduction-band bottom its energy is below zero, so it would form until it had pushed the Fermi level back.", "The level (+2/+1) lies inside r²SCAN's own valence band, and would leave the gap if it moved with that edge to HSE06's. By this method, the last hole at a charge of +2 is bound hardly more deeply, if at all, than one that traps itself in the perfect crystal, which gains 0.96 eV with its self-interaction avoided. So it may belong or pass to the host, and that charge may not be stable. Its structure at a charge of 0 isn't described here, and may differ by bonds that are broken or made. This Mg has no valence electron left to give once the defect's charge is −2, so at +2 the further holes are on the host's atoms. Only the nearest neighbours are listed, so longer bonds may be left out. HSE06 often makes so wide a gap too narrow, by a few tenths of an eV or, in the widest, by over 2 eV, so levels may lie further from one edge or both than is given, and one just inside the true gap may be missed. The edges' error also passes into the formation energies of charged states, and of those with a shallow or localised carrier.", "The remaining notes are on the crystal's structure and ground state.", "The crystal lies 6 meV per atom above another structure of this formula, a measured one (COD 9000963) in space group C2/c."]}, "run_times": {"this_property": ["Our DFT code, r²SCAN single point (80 atoms, 12 k-points): 13 s on 16 vCPUs (AMD EPYC).", "Our DFT code, r²SCAN single point, 6 runs (160 atoms, 1 k-point): from 3.5 min (charged cell) to 13 min on 4 vCPUs (Intel Xeon), summing to 35 min.", "Our DFT code, HSE06 single point (80 atoms, 8 k-points): 3.9 min on 32 vCPUs (AMD EPYC).", "Our DFT code, r²SCAN single point with band energies (80 atoms, 24 k-points, bands at 4 k-points): 32 s on 16 vCPUs (AMD EPYC).", "Our DFT code, r²SCAN DFPT Γ-point phonons, permittivity and Born charges with their ground state (80 atoms, 12 k-points, further k-points of its own for the field's response): 18 min on 16 vCPUs (Intel Xeon).", "pydefect, finite-size charge corrections, 19 runs: 2 to 3 s each on 4 vCPUs, summing to 52 s.", "Its runs, timed or not, include those on the perfect crystal, and any on an element, but not those behind its hull of competing phases."]}}